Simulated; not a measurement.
{"material": "amorphous SiO₂/largely crystalline HfO₂ with an oxide layer of 50% La and 50% Pm", "family": "dipole layers between amorphous silica and largely crystalline hafnia", "design": {"dopant": "La", "codopant": "Pm", "share": 50}, "added_cations_1e14_per_cm2": {"La": 3.63, "Pm": 3.63}, "method": "Learned potentials made this structure. NEP89 quenched the two films, and PET-MAD relaxed them, and then, with every mass set to 25 u, melted the middle of the stack at 5000 K, held it at 3200 K for 4.5 ps, cooled it to 1400 K in 9 ps and then to 100 K, and relaxed it. r²SCAN in our DFT code at 500 eV (PAW, Γ point, dipole correction) then relaxed it for up to 12 steps, towards 0.12 eV/Å. Atoms tagged 0 stayed where the potentials put them, and those tagged 2 moved as one body. The undoped stacks' and crystalline oxides' values were calculated beforehand in our DFT code, with the same PAW files. A threshold shift is the vacuum step of a blank, which is the same stack with a layer of HfO₂, less this stack's. The learned potential is poor for open 4f shells, so it melted La in place of Pm, and only the DFT relaxation tells the two apart. There Pm is trivalent, with its 4f electrons held in the core, so their levels are left out of the gap.", "check_against_measurements": "This method missed its check: for six elements, differences between mean shifts were 0.32 V off, where 0.25 was allowed and predicting no change gives 0.44. That supports a large change's direction, and not its size. The other quantities are unchecked. No measured shift was compared for Pm.", "limits": "There is no silicon channel, gate metal or fixed charge, and the layer was put at the interface by hand. The potentials have no explicit long-range electrostatics. PET-MAD's energies favour large dipoles more than r²SCAN's do, so it probably exaggerates differences between layers. The slab's free faces can set its gap. The melt's height is fixed by an assumed volume for each oxide, which the added thickness mostly repeats.", "note": "This is one small glass. Its step scatters from glass to glass by 0.6 to 1.2 V, depending on the layer, so only the mean of many is a prediction. A state's shares are as our DFT code divides it among the atoms, and another division would give other shares.", "caution": "Some of these results are doubtful; see the notes after them.", "zero_of_the_shifts": "The blank only adds HfO₂ to HfO₂, which should shift nothing, yet its vacuum step lies 0.26 ± 0.05 V from that of the stack with no layer, for an unknown cause. So the zero of these shifts is unsure by about that much, and those from the blank were mostly more negative than the measured ones.", "threshold_shift_of_all_cells_V": {"mean": -0.675, "standard_error": 0.064, "cells": 128, "mean_from_the_stack_with_no_layer": -0.411}, "r2SCAN": {"vacuum_step_hafnia_less_silica_eV": -2.107, "slab_gap_eV": 3.344, "highest_filled_state_shares": {"Si": 0.0, "O": 0.91, "Hf": 0.01, "La": 0.06, "Pm": 0.02}, "lowest_empty_state_shares": {"Si": 0.0, "O": 0.39, "Hf": 0.6, "La": 0.0, "Pm": 0.0}, "threshold_shift_V": 0.324, "largest_force_left_eV_per_angstrom": 0.229, "dopants": {"La": {"effective_coordination_number": 5.34, "oxygen_bond_angstrom": 2.466, "share_of_its_oxygens_on_Si": 0.55, "share_of_its_oxygens_on_Hf": 0.4}, "Pm": {"effective_coordination_number": 5.04, "oxygen_bond_angstrom": 2.347, "share_of_its_oxygens_on_Si": 0.55, "share_of_its_oxygens_on_Hf": 0.3}}, "Si_O_Si_bridges": 40, "oxygens_on_one_Si": 16, "O_O_bonds": 0}, "structure_from_the_learned_potentials": {"cell_angstrom": [10.5, 10.5, 30.0], "elements": "Si Si Si O O Si O Si O O O O O Si O Si O Si O O O Si O O Si O O O O O Si Si Si O Si Si O Si O O O O Si O Si O O O O O Si Si O O O Si Si O O O Si O O Si O O O O O O O O O O Hf O Hf Hf Hf O O Hf O O O O O O Hf Hf O Hf Hf O O Hf Hf O O Hf Hf Hf O O O Hf O Hf O Hf Hf O O O O O Hf O O Hf O O O O O O O O O O Hf O O O O O Hf O O Hf O O O Hf La O Pm O O La O O O O Pm La O O O O Pm Pm La O", "tags": "01111111100001010101110111110010001100111110011111000000000100001001011121112222112112211221212212122121211122121112112211112121121122212122222111111111111111111111", "positions_angstrom": [[6.223, 4.49, 6.785], [6.306, 4.295, 9.903], [8.644, 2.517, 10.855], [3.263, 0.549, 13.122], [8.256, 3.082, 20.305], [0.882, 5.846, 11.073], [0.832, 5.109, 9.612], [0.591, 4.175, 16.029], [5.738, 4.728, 13.087], [4.187, 0.811, 6.134], [7.568, 8.087, 6.236], [6.368, 3.982, 8.313], [7.666, 4.291, 6.037], [3.429, 7.372, 11.585], [9.73, 7.758, 7.717], [7.049, 9.501, 12.092], [4.166, 2.169, 8.328], [10.051, 9.882, 13.242], [9.373, 4.705, 7.971], [8.888, 2.196, 12.395], [8.267, 10.09, 16.762], [4.585, 0.763, 12.282], [4.89, 8.663, 6.589], [9.884, 3.788, 14.997], [6.426, 4.309, 16.331], [6.619, 5.841, 10.176], [6.946, 8.057, 11.383], [7.182, 0.123, 10.978], [3.679, 10.112, 8.428], [10.27, 10.38, 7.445], [7.551, 0.245, 9.423], [9.988, 9.17, 8.458], [6.169, 7.696, 7.045], [6.127, 0.39, 8.61], [6.118, 7.341, 10.157], [4.847, 3.646, 12.297], [9.416, 6.224, 5.688], [9.2, 7.764, 6.182], [10.045, 3.181, 10.365], [2.466, 6.091, 11.364], [5.622, 9.992, 12.741], [0.189, 5.033, 12.287], [0.974, 8.775, 10.75], [8.571, 9.499, 9.136], [10.389, 3.931, 8.984], [4.543, 7.473, 10.414], [8.394, 1.608, 9.491], [7.493, 3.635, 10.762], [0.214, 7.343, 10.933], [0.239, 8.752, 14.135], [9.216, 4.729, 6.341], [3.746, 9.859, 6.808], [6.428, 7.874, 8.668], [5.076, 3.48, 6.179], [2.205, 9.547, 6.267], [0.645, 10.102, 6.111], [0.906, 2.618, 6.442], [0.977, 9.071, 9.079], [0.717, 1.18, 5.64], [4.946, 3.842, 10.652], [3.995, 2.358, 6.708], [5.842, 6.102, 6.747], [2.51, 2.918, 6.316], [4.596, 0.791, 9.091], [4.385, 0.784, 10.665], [0.59, 2.769, 8.062], [10.373, 3.712, 5.765], [2.476, 8.692, 11.331], [10.183, 8.895, 5.416], [4.093, 7.317, 13.037], [5.417, 2.117, 12.648], [3.311, 3.757, 12.814], [9.779, 4.586, 22.762], [9.912, 0.703, 18.795], [7.763, 4.751, 19.316], [3.078, 3.413, 19.252], [1.03, 0.452, 23.054], [6.278, 8.36, 24.151], [2.774, 3.113, 24.154], [6.278, 9.834, 22.762], [6.024, 9.897, 15.343], [9.8, 1.81, 20.483], [6.278, 1.861, 22.569], [0.964, 0.559, 20.964], [1.017, 8.323, 20.79], [4.526, 1.817, 24.527], [1.028, 1.822, 24.527], [4.484, 1.068, 20.794], [6.358, 1.84, 20.399], [9.778, 3.115, 24.154], [2.78, 9.836, 22.768], [9.917, 7.006, 20.501], [6.275, 3.112, 24.153], [1.891, 3.886, 15.084], [1.028, 7.07, 24.527], [9.781, 8.364, 24.156], [8.087, 10.132, 18.692], [2.779, 1.864, 22.568], [2.928, 0.05, 16.236], [4.528, 0.45, 23.053], [4.526, 5.698, 23.047], [0.395, 7.518, 15.754], [6.281, 7.11, 22.565], [4.455, 8.51, 20.434], [8.024, 1.817, 24.525], [0.856, 9.571, 19.191], [6.739, 8.642, 18.93], [2.595, 1.812, 20.341], [8.029, 7.067, 24.52], [1.028, 5.703, 23.051], [6.063, 7.392, 20.412], [1.024, 4.264, 24.58], [9.729, 5.437, 19.155], [0.643, 5.606, 16.83], [5.891, 3.666, 19.782], [4.527, 4.258, 24.575], [1.144, 4.612, 18.88], [1.122, 5.816, 20.84], [9.784, 1.866, 22.57], [2.779, 8.362, 24.154], [4.713, 8.04, 16.645], [4.498, 5.943, 20.839], [2.256, 0.633, 18.789], [8.031, 0.557, 20.867], [8.026, 4.259, 24.576], [7.96, 6.235, 20.884], [9.781, 9.836, 22.767], [7.609, 4.276, 17.443], [6.461, 5.712, 15.483], [6.277, 4.584, 22.762], [2.78, 7.298, 20.377], [0.793, 3.088, 20.222], [4.53, 7.065, 24.52], [2.777, 7.113, 22.567], [9.789, 7.116, 22.568], [6.458, 0.882, 18.685], [8.027, 5.698, 23.049], [2.222, 7.126, 15.114], [2.775, 4.586, 22.765], [8.028, 0.448, 23.054], [4.53, 9.507, 24.578], [8.027, 9.508, 24.579], [1.03, 9.512, 24.584], [4.482, 4.826, 18.89], [3.758, 5.447, 14.622], [9.419, 8.602, 19.402], [7.47, 0.953, 14.897], [4.906, 4.319, 16.969], [0.71, 3.198, 17.368], [6.93, 7.926, 16.356], [9.06, 6.787, 15.188], [2.488, 8.499, 18.784], [10.299, 0.752, 14.101], [6.195, 6.086, 18.865], [0.932, 2.954, 13.037], [8.162, 5.019, 13.862], [2.745, 5.901, 18.794], [0.468, 9.033, 17.14], [8.328, 9.64, 13.131], [0.119, 9.854, 11.673], [4.318, 9.769, 18.108], [3.777, 9.165, 14.624], [0.927, 0.782, 16.403], [6.806, 3.139, 15.291]]}, "structure_after_r2SCAN": {"cell_angstrom": [10.5, 10.5, 30.0], "elements": "Si Si Si O O Si O Si O O O O O Si O Si O Si O O O Si O O Si O O O O O Si Si Si O Si Si O Si O O O O Si O Si O O O O O Si Si O O O Si Si O O O Si O O Si O O O O O O O O O O Hf O Hf Hf Hf O O Hf O O O O O O Hf Hf O Hf Hf O O Hf Hf O O Hf Hf Hf O O O Hf O Hf O Hf Hf O O O O O Hf O O Hf O O O O O O O O O O Hf O O O O O Hf O O Hf O O O Hf La O Pm O O La O O O O Pm La O O O O Pm Pm La O", "tags": "01111111100001010101110111110010001100111110011111000000000100001001011121112222112112211221212212122121211122121112112211112121121122212122222111111111111111111111", "positions_angstrom": [[6.223, 4.49, 6.785], [6.24, 4.299, 9.892], [8.585, 2.498, 10.78], [3.259, 0.348, 13.134], [7.828, 2.227, 20.16], [0.84, 5.767, 11.068], [0.845, 5.081, 9.583], [0.332, 3.764, 15.831], [5.446, 4.643, 13.022], [4.187, 0.811, 6.134], [7.568, 8.087, 6.236], [6.368, 3.982, 8.313], [7.666, 4.291, 6.037], [3.41, 7.219, 11.504], [9.73, 7.758, 7.717], [7.031, 9.547, 12.024], [4.166, 2.169, 8.328], [10.027, 9.831, 13.16], [9.373, 4.705, 7.971], [8.866, 2.21, 12.32], [7.967, 9.266, 16.671], [4.525, 0.721, 12.266], [4.89, 8.663, 6.589], [9.667, 3.477, 14.746], [6.15, 3.392, 16.136], [6.67, 5.815, 10.211], [6.859, 8.111, 11.335], [7.19, 0.185, 10.939], [3.679, 10.112, 8.428], [10.27, 10.38, 7.445], [7.558, 0.252, 9.376], [9.988, 9.17, 8.458], [6.169, 7.696, 7.045], [6.127, 0.39, 8.61], [6.101, 7.299, 10.13], [4.573, 3.609, 12.149], [9.416, 6.224, 5.688], [9.2, 7.764, 6.182], [9.968, 3.205, 10.338], [2.43, 5.971, 11.32], [5.675, 10.066, 12.777], [0.109, 4.952, 12.242], [0.988, 8.691, 10.718], [8.571, 9.499, 9.136], [10.389, 3.931, 8.984], [4.516, 7.324, 10.327], [8.393, 1.619, 9.398], [7.346, 3.534, 10.787], [0.21, 7.277, 10.903], [0.014, 8.687, 14.163], [9.216, 4.729, 6.341], [3.746, 9.859, 6.808], [6.428, 7.874, 8.668], [5.076, 3.48, 6.179], [2.205, 9.547, 6.267], [0.645, 10.102, 6.111], [0.906, 2.618, 6.442], [0.977, 9.071, 9.079], [0.717, 1.18, 5.64], [4.816, 3.912, 10.533], [3.995, 2.358, 6.708], [5.842, 6.102, 6.747], [2.51, 2.918, 6.316], [4.596, 0.791, 9.091], [4.317, 0.653, 10.651], [0.59, 2.769, 8.062], [10.373, 3.712, 5.765], [2.483, 8.576, 11.322], [10.183, 8.895, 5.416], [4.093, 7.129, 12.942], [5.24, 2.138, 12.468], [3.028, 3.587, 12.599], [9.361, 3.725, 22.534], [9.495, -0.094, 18.62], [7.382, 3.856, 19.103], [2.682, 2.589, 19.036], [0.612, -0.41, 22.828], [5.861, 7.499, 23.924], [2.357, 2.252, 23.927], [5.861, 8.973, 22.535], [5.804, 9.099, 15.187], [9.404, 0.999, 20.27], [5.86, 1.0, 22.342], [0.572, -0.27, 20.747], [0.621, 7.467, 20.529], [4.109, 0.956, 24.3], [0.61, 0.961, 24.3], [4.072, 0.21, 20.612], [5.928, 0.975, 20.176], [9.36, 2.254, 23.927], [2.362, 8.975, 22.541], [9.516, 6.17, 20.262], [5.857, 2.251, 23.926], [1.686, 3.544, 14.958], [0.611, 6.209, 24.3], [9.364, 7.503, 23.929], [7.685, 9.279, 18.576], [2.361, 1.003, 22.341], [2.854, -0.646, 16.142], [4.11, -0.411, 22.826], [4.108, 4.837, 22.82], [0.08, 7.068, 15.463], [5.864, 6.249, 22.338], [4.091, 7.643, 20.21], [7.606, 0.956, 24.298], [0.491, 8.785, 18.95], [6.331, 7.768, 18.697], [2.21, 0.982, 20.116], [7.611, 6.206, 24.293], [0.61, 4.842, 22.824], [5.683, 6.494, 20.181], [0.606, 3.403, 24.353], [9.324, 4.595, 18.932], [0.304, 5.171, 16.646], [5.471, 2.799, 19.591], [4.109, 3.397, 24.348], [0.789, 3.824, 18.711], [0.723, 4.974, 20.624], [9.366, 1.005, 22.343], [2.361, 7.501, 23.927], [4.365, 7.145, 16.241], [4.117, 5.083, 20.616], [1.899, -0.171, 18.57], [7.616, -0.308, 20.652], [7.609, 3.398, 24.349], [7.562, 5.389, 20.674], [9.363, 8.975, 22.54], [7.243, 3.116, 17.328], [6.455, 4.839, 15.468], [5.86, 3.722, 22.535], [2.402, 6.473, 20.15], [0.398, 2.257, 19.982], [4.112, 6.204, 24.293], [2.359, 6.252, 22.34], [9.371, 6.255, 22.341], [6.005, -0.014, 18.482], [7.609, 4.837, 22.822], [1.842, 6.749, 14.717], [2.357, 3.725, 22.538], [7.61, -0.413, 22.827], [4.113, 8.646, 24.352], [7.609, 8.647, 24.352], [0.613, 8.651, 24.357], [4.117, 3.961, 18.641], [3.515, 5.238, 14.641], [9.037, 7.756, 19.155], [7.237, 0.183, 15.052], [4.616, 3.518, 16.747], [0.39, 2.647, 17.075], [6.698, 7.11, 16.134], [8.739, 6.431, 14.854], [2.139, 7.693, 18.571], [10.403, 0.694, 13.948], [5.848, 5.198, 18.629], [0.754, 2.845, 12.938], [7.898, 4.464, 13.547], [2.404, 5.087, 18.576], [0.208, 8.462, 16.942], [8.308, 9.656, 13.064], [0.125, 9.769, 11.628], [3.979, 8.787, 17.843], [3.751, 8.899, 14.328], [0.862, 0.174, 16.178], [6.392, 2.227, 15.068]]}, "notes_on_the_results": {"known_limit": "Where our DFT code holds a lanthanide's 4f shell in the core, it uses pslibrary's PAW files with an added f projector. That projector was set by agreement with VASP, so a repeat in VASP isn't wholly independent. "}, "run_times": ["melt and quench of 2 cells with the learned potential PET-MAD, 64 runs (164 atoms): 2,078 to 4,706 s each on 4 vCPUs (AMD EPYC, Intel Xeon).", "r²SCAN relaxation in our DFT code, 128 runs (164 atoms): 149 to 1,070 s each on 16 vCPUs (AMD EPYC, Intel Xeon).", "HSE06 single point in our DFT code, 4 runs (164 atoms): 526 to 915 s each on 16 vCPUs (AMD EPYC, Intel Xeon)."]}